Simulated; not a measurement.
{"formula": "K4Rh3IrS8", "space_group": "R-3m", "property": "relaxed structure and formation energy", "method": {"name": "r²SCAN", "program": "dft", "known_error": "On compounds other than oxides and halides in our tests, it missed measured formation enthalpies by 0.06 eV per atom and volumes by 1.6% on average. Its competing phases and elements may have used any of our builds. Put on one zero, their energies agreed within 0.13 meV per atom in nine of ten, but about one magnetic run in fifty ended in another state."}, "notes": ["A learned potential took the relaxation's first steps, and DFT finished it. No distortion of lower symmetry was looked for, except any that an order of spins or orbitals brings, so the crystal may be unstable against one.", "The values with spin–orbit coupling rest on a further run, with no atom moved. All the others leave it out.", "The hull is built from a list of measured and predicted phases of these elements, in the same method. Most of those were relaxed by a learned potential and then loosely by DFT, which in a few left the potential's cell as it was.", "In our tests the cohesive energies of 22 transition metals missed by 0.4 eV per atom on average, and a compound carries its elements' errors in proportion.", "A label such as K1 counts that element's sites, in the structure's order.", "The formation energy is relative to bcc K, fcc Rh, fcc Ir and orthorhombic S₈.", "Our list of phases has no other structure of this formula, so none was compared.", "The gap in r²SCAN is typically 20 to 30% too narrow, by our tests."], "caution": "Some of these results are doubtful; see the notes after them.", "structure": {"cell": {"a": 7.376, "c": 20.332}, "sites": [["K", "3a", 0, 0, 0], ["K", "9e", 0.5, 0, 0], ["Rh", "9d", 0.5, 0, 0.5], ["Ir", "3b", 0, 0, 0.5], ["S", "6c", 0, 0, 0.2231], ["S", "18h", 0.1664, 0.8336, 0.556]], "relaxed_in": "r²SCAN", "before_relaxation": {"source": "a calculated one from the Alexandria database", "space_group": "R-3m", "cell": {"a": 7.46, "c": 20.269}, "sites": [["K", "3a", 0, 0, 0], ["K", "9e", 0.5, 0, 0], ["Rh", "9d", 0.5, 0, 0.5], ["Ir", "3b", 0, 0, 0.5], ["S", "6c", 0, 0, 0.2224], ["S", "18h", 0.1662, 0.8338, 0.5553]]}}, "values": {"formation_energy_eV_per_atom": -0.928, "energy_above_hull_meV_per_atom": 0, "cohesive_energy_eV_per_atom": 4.08, "band_gap_eV": 1.19, "density_g_per_cm3": 4.75, "volume_Å3_per_atom": 19.96, "magnetic_order": "none", "formation_energy_with_spin_orbit_eV_per_atom": -0.929, "band_gap_with_spin_orbit_eV": 1.16, "dimensions_of_bonding": 3, "is_polar": false, "nearest_neighbours_Å": {"Ir–S": 2.41, "Rh–S": 2.42, "K–S": 3.09}, "neighbours": {"K1": "6 S at 3.10 Å", "K2": "6 S (2 at 3.09 and 4 at 3.10 Å)", "Rh": "6 S at 2.42 Å [RhS₆ octahedron, angles 80 to 100°]", "Ir": "6 S at 2.41 Å [IrS₆ octahedron, angles 80 to 100°]", "S1": "3 Rh at 2.42 Å and 3 K at 3.09 Å", "S2": "1 Ir at 2.41 Å, 2 Rh at 2.42 Å and 3 K at 3.10 Å"}, "shortest_distances_of_other_pairs_Å": {"K–K": 3.69, "Rh–Rh": 3.69, "Rh–Ir": 3.69}, "lowest_mixture_of_other_formulas": [{"formula": "KRhS2", "space_group": "R-3m", "share_of_atoms": 0.75, "formation_energy_eV_per_atom": -0.945, "structure_is_from": "Alexandria"}, {"formula": "KIrS2", "space_group": "R-3m", "share_of_atoms": 0.25, "formation_energy_eV_per_atom": -0.877, "structure_is_from": "OQMD"}], "energy_above_that_mixture_meV_per_atom": 0}, "notes_on_the_results": {"notes": ["Through its 6 S, Rh shares edges with 4 Rh and 2 Ir. Through its 6 S, Ir shares edges with 6 Rh. That count leaves out K.", "No moments survive from a start with parallel spins.", "Whether the band gap is direct is left open, since the calculated cell is nearly 4 copies of a smaller one, whose bands it folds together."]}, "run_times": {"relaxation_and_ground_state": ["The learned potential PET-MAD, first guess at the structure, which DFT may not use (16 atoms): 11 s on 4 vCPUs (AMD EPYC).", "r²SCAN single point, 3 runs (16 atoms): from 7 s (25 k-points) to 16 s (5×5×5 k-mesh) on 4 vCPUs (Intel Xeon), summing to 34 s.", "r²SCAN relaxation (16 atoms, 3×3×3 k-mesh, 5 steps): 12 s on 4 vCPUs (Intel Xeon).", "r²SCAN single point with band energies, 4 runs (16 atoms, 3×3×3 k-mesh): from 12 s (bands at 15 k-points) to 19 s (bands at 30 k-points) on 4 vCPUs (Intel Xeon), summing to 69 s.", "r²SCAN+SOC single point with band energies (16 atoms, 25 k-points, bands at 11 k-points): 9 s on 16 vCPUs (Intel Xeon).", "Together these used 11 vCPU-minutes."]}}